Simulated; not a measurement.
{"formula": "CaGa2Br8", "space_group": "C2/m", "property": "relaxed structure and formation energy", "method": {"name": "r²SCAN+rVV10", "program": "dft", "known_error": "On crystals of molecules or chains in our tests, it missed measured formation enthalpies by 0.07 eV per atom and volumes by 3% on average. Its competing phases and elements may have used any of our builds. Put on one zero, their energies agreed within 0.13 meV per atom in nine of ten, but about one magnetic run in fifty ended in another state."}, "notes": ["The hull is built from a list of measured and predicted phases of these elements, in the same method. Most of those were relaxed by a learned potential and then loosely by DFT, which in a few left the potential's cell as it was.", "A label such as Br1 counts that element's sites, in the structure's order.", "The formation energy is relative to fcc Ca, α-Ga and solid Br₂.", "The gap of a halide in r²SCAN+rVV10 is typically 25 to 35% too narrow, by our tests."], "caution": "Some of these results are doubtful; see the notes after them.", "values": {"formation_energy_eV_per_atom": -1.298, "energy_above_hull_meV_per_atom": 6, "cohesive_energy_eV_per_atom": 3.13, "band_gap_eV": 3.51, "gap_is_direct": true, "least_direct_gap_eV": 3.51, "density_g_per_cm3": 3.76, "volume_Å3_per_atom": 32.83, "magnetic_order": "none", "dimensions_of_bonding": 1, "is_polar": false, "nearest_neighbours_Å": {"Ga–Br": 2.29, "Ca–Br": 2.89}, "neighbours": {"Ca": "6 Br (4 at 2.89 and 2 at 2.90 Å) [CaBr₆ octahedron, angles 80 to 100°]", "Ga": "4 Br (1 at 2.29, 1 at 2.36 and 2 at 2.37 Å) [GaBr₄ tetrahedron, angles 103 to 113°]", "Br1": "1 Ga at 2.36 Å and 1 Ca at 2.90 Å", "Br2": "1 Ga at 2.29 Å", "Br3": "1 Ga at 2.37 Å and 1 Ca at 2.89 Å"}, "shortest_distances_of_other_pairs_Å": {"Ca–Ga": 3.64}, "lowest_mixture_of_other_formulas": [{"formula": "GaBr3", "space_group": "P2_1/c", "share_of_atoms": 0.727, "formation_energy_eV_per_atom": -0.912, "structure_is_from": "the Materials Project"}, {"formula": "CaBr2", "space_group": "R-3m", "share_of_atoms": 0.273, "formation_energy_eV_per_atom": -2.298, "structure_is_from": "Alexandria"}], "energy_above_that_mixture_meV_per_atom": -8}, "structure": {"cell": {"a": 13.713, "b": 8.114, "c": 6.52, "beta": 95.29}, "sites": [["Ca", "2a", 0, 0, 0], ["Ga", "4i", 0.1838, 0, 0.6309], ["Br", "4i", 0.1805, 0, 0.269], ["Br", "4i", 0.3445, 0, 0.762], ["Br", "8j", 0.0949, 0.2288, 0.7417]], "relaxed_in": "r²SCAN+rVV10", "before_relaxation": {"source": "a calculated one from the Open Quantum Materials Database", "space_group": "C2/m", "cell": {"a": 13.004, "b": 10.398, "c": 6.635, "beta": 98.03}, "sites": [["Ca", "2a", 0, 0, 0], ["Ga", "4i", 0.2021, 0, 0.6576], ["Br", "4i", 0.1939, 0, 0.2956], ["Br", "4i", 0.3744, 0, 0.7988], ["Br", "8j", 0.1078, 0.1807, 0.7632]]}}, "notes_on_the_results": {"notes": ["DFT reaches this structure both by itself and after a learned potential has taken the relaxation's first steps. No distortion of lower symmetry was looked for, except any that an order of spins or orbitals brings, so the crystal may be unstable against one.", "The crystal's relaxation moved far from the starting structure.", "Through its 6 Br, Ca shares edges with 2 Ga, and corners with 2 Ga. Through its 4 Br, Ga shares an edge with 1 Ca, and a corner with 1 Ca.", "The strongest bonds, judged by their lengths, form chains, and the shortest contact between those is Br–Br at 3.79 Å.", "The crystal lies 6 meV per atom above another structure of this formula, one built by analogy with a form of CuGa₂Cl₈, in space group P2_1/c. That structure has a formation energy of −1.304 eV per atom and 32.6 Å³ per atom, and is listed with 22 atoms in its primitive cell. On its own mesh of k-points, that structure's gap is 3.7 eV in r²SCAN+rVV10.", "The CaBr₂ in the mixture lies 7 meV per atom below a measured form, which is in space group Pnnm (COD 4031227).", "No moments survive from a start with parallel spins.", "The band gap is direct, at Γ. The valence bands are as high at a point near k = (0.12, 0, 0.12), to within 0.01 eV. Here k is in the reciprocal axes of the conventional cell."]}, "run_times": {"relaxation_and_ground_state": ["The learned potential PET-MAD, first guess at the structure, which DFT may not use (11 atoms): 16 s on 4 vCPUs (AMD EPYC).", "r²SCAN+rVV10 single point, 2 runs (11 atoms, spin-polarised): 13 s (24 k-points) and 14 s (30 k-points) on 4 vCPUs (Intel Xeon).", "r²SCAN+rVV10 relaxation, 6 runs (11 atoms): from 6 s (24 k-points, 2 steps) to 25 s (30 k-points, 10 steps) on 4 vCPUs, summing to 85 s.", "r²SCAN+rVV10 relaxation (11 atoms, 120 k-points, 2 steps): 15 s on 16 vCPUs (Intel Xeon).", "r²SCAN+rVV10 single point with band energies, 3 runs (11 atoms, 30 k-points): from 15 s (bands at 5 k-points) to 45 s (bands at 67 k-points) on 4 vCPUs (Intel Xeon), summing to 86 s.", "Together these used 18 vCPU-minutes."]}}